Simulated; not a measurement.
{"formula": "LiZnP", "space_group": "F-43m", "property": "the gap and the moments in a hybrid functional", "method": {"name": "a hybrid functional, starting from the crystal as relaxed in r²SCAN", "program": "dft", "settings": {"hybrid": "r2SCANh"}, "run_in": "r²SCANh", "as_run": ["The DFT code calculated the crystal as relaxed in r²SCAN, with no atom moved, in r²SCANh, which has 10% exact exchange at every range, with the rest of exchange and correlation from r²SCAN."], "in_general": "Bands and any moments are made self-consistent in the hybrid from the ground state's magnetic order, with atoms held and without spin–orbit coupling. The less a crystal screens, the more exact exchange it needs. In our tests against 125 nonmagnetic solids' measured gaps, HSE06 was mostly nearer where PBE0 gave under 5 eV, which averaged 0.5 too wide. PBE0 was nearer above. Beyond 6.5 eV both fell short. The DFT code gives the levels and the moments, and our own scripts find the band edges among them."}, "notes": ["The DFT code calculated the crystal as relaxed in r²SCAN, with no atom moved, in r²SCANh, which has 10% exact exchange at every range, with the rest of exchange and correlation from r²SCAN."], "values": {"band_gap_by_r²SCANh_in_eV": 2.03}, "structure": {"cell": {"a": 5.705}, "sites": [["Li", "4a", 0, 0, 0], ["Zn", "4b", 0.5, 0.5, 0.5], ["P", "4c", 0.25, 0.25, 0.25]], "relaxed_in": "r²SCAN", "starting_structure": "a measured one from the Crystallography Open Database"}, "notes_on_the_results": {"notes": ["Band gap (r²SCANh): 2.03 eV, indirect, from Γ to X. The least direct gap is 2.71 eV, at Γ. r²SCAN's own gap is 1.58 eV, and its least direct gap is 2.17 eV."]}, "run_times": {"this_calculation": ["r²SCANh single point (3 atoms, 6×6×6 k-mesh): 4 s on 16 vCPUs (Intel Xeon)."]}}